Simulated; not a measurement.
{"formula": "La4GaC", "space_group": "Cmc2_1", "property": "plasma frequency and Fermi velocity", "method": {"name": "r²SCAN", "program": "The DFT code and BoltzTraP2 26.3.1", "known_error": "In our tests on 28 metals, its plasma frequencies missed the measured ones by 13% in the median and were mostly too high, most of all in the magnets Fe and FeSn, at 1.7 and 2.6 times the measured."}, "notes": ["BoltzTraP2 interpolated the bands from 288 irreducible k-points. The sums over the Fermi surface are at 300 K, without spin–orbit coupling. The plasma frequency is Drude's, unscreened. All electrons are taken to have one mean free path λ, which isn't calculated. Correlations that make electrons heavier are left out.", "These are the figures of the magnetic order that is given, and can change much with that order."], "caution": "The crystal's structure or ground state is in some doubt; see the notes after the results.", "values": {"plasma_frequency_eV": 2.02, "rms_fermi_velocity_1e5_m_per_s": 2.57, "resistivity_times_mean_free_path_1e-16_ohm_m2": 33.2, "lowest_plasma_frequency_eV": 1.68, "highest_plasma_frequency_eV": 2.26, "resistivity_times_mean_free_path_along_best_axis_1e-16_ohm_m2": 28.2, "resistivity_times_mean_free_path_along_worst_axis_1e-16_ohm_m2": 42.7, "spin_polarisation_of_current_percent": 8}, "structure": {"cell": {"a": 5.242, "b": 18.793, "c": 6.954}, "sites": [["La", "4a", 0, 0.0366, 0], ["La", "4a", 0, 0.1783, 0.3695], ["La", "4a", 0, 0.1937, 0.8633], ["La", "4a", 0, 0.4237, 0.1087], ["Ga", "4a", 0, 0.3656, 0.6081], ["C", "4a", 0, 0.0903, 0.6387]], "relaxed_in": "r²SCAN", "starting_structure": "a calculated one from the Alexandria database"}, "ground_state": {"method": "r²SCAN", "program": "dft", "energy_above_hull_meV_per_atom": 70, "magnetic_order": "ferromagnetic", "kind_of_order_is_decided_in_this_method": false}, "notes_on_the_results": {"notes": ["The plasma frequency is 2.26 eV along c, 2.09 along a and 1.68 along b, with a root mean square of 2.02.", "The resistivity times λ is 28.2 × 10⁻¹⁶ Ω m² along c, 31.6 along a and 42.7 along b, with a harmonic mean of 33.2.", "The mean plasma frequency is 1.49 eV for the majority spin and 1.37 eV for the minority spin, which add in squares. In these sums the two spins have 0.37 and 0.31 states per eV and atom, with root-mean-square velocities of 2.56 and 2.57 × 10⁵ m/s. With one relaxation time, the current's spin polarisation is 8%, in favour of the majority spin.", "The remaining notes are on the crystal's structure and ground state.", "The magnetic order is undecided, since no order with opposed spins was tried. DFT often gives a metal weak moments that the real one lacks, so this one's may not be real."]}, "run_times": {"this_property": ["r²SCAN single point with band energies, 5 runs (12 atoms, 288 k-points, spin-polarised): from 65 s (bands at 125 k-points) to 3.6 min (bands at 320 k-points) on 16 vCPUs, summing to 10 min.", "BoltzTraP2, band interpolation and Boltzmann transport, 3 runs (12 atoms, 18 bands): from 4 s (125 irreducible k-points) to 5 s (50 irreducible k-points) on 4 vCPUs, summing to 13 s.", "Together these used 2.8 vCPU-hours."]}}